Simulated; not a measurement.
{"formula": "Na4Ti5O12", "space_group": "P-3", "property": "effective masses", "method": {"name": "r²SCAN without spin–orbit coupling or phonons, as the bare bands' conductivity masses, averaged over each edge's carriers at 300 K", "program": "The DFT code and BoltzTraP2 26.3.1", "known_error": "We have no test on bands as narrow as its holes', whose masses depend strongly on the functional, and whose real carriers often hop as small polarons, while in our tests the electrons' masses of 12 semiconductors were 8% off HSE06's."}, "notes": ["A carrier's mass is the harmonic mean over directions.", "The distance to the next band is the least at one k-point, among the states within 0.1 eV of the edge.", "The remaining notes are on the crystal's structure and ground state.", "In a wide-gap oxide of Ti, V, Nb, Ta, Mo or W, the gap in r²SCAN is typically 0 to 15% below the measured edge of absorption, by our tests."], "caution": "The crystal's structure or ground state is in some doubt; see the notes after the results.", "structure": {"cell": {"a": 5.314, "c": 9.537}, "sites": [["Na", "2c", 0, 0, 0.3109], ["Na", "2d", "1/3", "2/3", 0.1012], ["Ti", "1a", 0, 0, 0], ["Ti", "2d", "1/3", "2/3", 0.4716], ["Ti", "2d", "1/3", "2/3", 0.783], ["O", "6g", 0.0157, 0.4288, 0.6223], ["O", "6g", 0.0976, 0.7654, 0.8788]], "relaxed_in": "r²SCAN", "starting_structure": "a calculated one from the Materials Project"}, "values": {"electron_mass_mₑ": 2.6, "electron_masses_by_direction_mₑ": {"in the ab plane": 1.8, "along c": 23}, "electron_density_of_states_mass_mₑ": 7.9, "effective_density_of_conduction_states_at_300_K_per_cm3": 5.6e+20, "conduction_bottom_at": "A", "distance_to_the_next_conduction_band_eV": 0.0, "hole_mass_mₑ": 3.2, "hole_masses_by_direction_mₑ": {"in the ab plane": 2.5, "along c": 7.4}, "hole_density_of_states_mass_mₑ": 12, "effective_density_of_valence_states_at_300_K_per_cm3": 1e+21, "valence_top_at": "M", "distance_to_the_next_valence_band_eV": 0.0}, "ground_state": {"method": "r²SCAN", "program": "dft", "energy_above_hull_meV_per_atom": 0, "magnetic_order": "none"}, "notes_on_the_results": {"notes": ["Two bands meet at the conduction bottom, to within 5 meV.", "The remaining notes are on the crystal's structure and ground state.", "Learned potentials relaxed some other structures of this formula and put them higher, and DFT didn't calculate them, so one may still be lower."]}, "run_times": {"this_property": ["r²SCAN single point with band energies, 5 runs (21 atoms, 48 k-points): from 10 s (bands at 52 k-points) to 61 s (bands at 320 k-points) on 16 vCPUs (Intel Xeon), summing to 2.7 min.", "r²SCAN single point with band energies (21 atoms, 48 k-points, bands at 18 k-points): 13 s on 4 vCPUs (Intel Xeon).", "BoltzTraP2, band interpolation and Boltzmann transport (21 atoms, 9 bands, 602 irreducible k-points): 29 s on 4 vCPUs (AMD EPYC).", "Together these used 45 vCPU-minutes."]}}